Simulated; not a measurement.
{"film": "amorphous In–Ga–Zn oxide (In:Ga:Zn = 1:4:1)", "defect": "one added H", "method": "Plane-wave PAW DFT in VASP 6.6.1, with the potentials In_d, Ga_d_GW, Zn, O and H, at 450 eV, in a periodic amorphous cell of about 72 metal atoms, made self-consistent at the one k-point (¼, ¼, ¼). Each run begins with a rough one in PBEsol, which in a charged cell gives a BRMIX warning, as it starts from neutral atoms. Every run is a single point at a structure that r²SCAN relaxed in our DFT code, in a cell that a learned potential had quenched. A defect's structure is a minimum from a search about one site. It needn't be the lowest there, nor its charge the stable one. The cell has one defect for about 100 O, and a uniform background cancels any charge. Its O are matched to the perfect film's by the least movement, which also names any vacant site, and a distance from the defect is from the nearest of that site and its H. r²SCAN and LAK are meta-GGAs, and HSE06 is a screened hybrid. A shift is a core electron's binding energy, as XPS sees it, less its element's mean in the perfect cell. An initial-state shift has no hole, and is that of the depth of r²SCAN's 1s level, for the metals too. A shift with the hole comes from the cost in total energy of taking an electron from one atom's O 1s, In 3d, Ga 2p or Zn 2p shell and out of the cell, while the valence electrons relax, without spin, and the atoms and the other core electrons are held. That cost less the 1s level's depth is set against its mean over eight O, or two atoms of that metal, drawn at random from the perfect cell, and the difference is added to the initial-state shift. A defect's cell is aligned with the perfect one on the levels of the half of the atoms that lie furthest from the defect. The atoms described are any hydroxyl's O, the nearest metal to any H on metal and, where electrons are trapped, the nearby metal or pair of metals whose spheres gain most s electrons in r²SCAN. Beside an H, those must also match the metals that hold the electrons in our DFT code. If that leaves no O or no metal, the most changed one is added, which is that within 4 Å whose 1s level the defect moves most, up or down. In, Ga and Zn count as bonded to O within 2.65, 2.35 and 2.5 Å, and to H within 2.45, 2.2 and 2.25, and H to O within 1.3.", "film's_making": "The film is modelled by 8 cubic, periodic and stoichiometric cells of 174 atoms, with no surface and no hydrogen of their own. A learned potential cooled each from a melt, at 10 K/ps from 1,900 to 700 K, at no pressure. r²SCAN relaxed the cells to zero pressure, though a cube keeps a shear stress of about 1 GPa, and aged them: it put a vacancy (neutral, and +2) or a proton at each O, or a hydride beside each metal atom, relaxed, undid that and relaxed again, and kept any form that was over 0.04 eV lower with no O–O or metal–metal bond. A wider search can still find lower ones. A sputtered or ALD film isn't made so, and its structure may differ.", "known_errors": "An initial-state shift can have the wrong sign beside a defect: in our first 450 or so defects, r²SCAN's hole added 0.4 to 1.0 eV at a hydroxyl, and took 0.3 to 1.0 eV from a metal with trapped electrons, 0.2 ± 0.1 from a hydride's metal and 0.1 ± 0.2 from an O beside a vacancy. Beside a charged defect that was alone, with no free carriers, the shifts would be roughly 0.2 eV higher for each positive charge and lower for each negative one, which can be 100% of them, and that isn't added. The few drawn atoms leave the zero of the shifts with a hole unsure by about 0.04 eV, or 8% of a shift of 0.5 eV. In five defects' cells, a cutoff of 600 eV or four k-points moved r²SCAN's shifts by at most 0.01 eV, or 2% of their mean size. Between gases, such shifts were within about 5% of those of PySCF with all electrons, though each metal had only two or three gases. No larger cell was tried, and no second code has repeated a film.", "lab_check": "Against hydroxyls' measured O 1s shifts in eight crystalline hydroxides and oxyhydroxides, r²SCAN's were 14% (0.16 eV) off on average, mostly too small, which passes our bar of 25%. LAK's and HSE06's were 12% off. In amorphous InGaZnO₄, ZnGa₂O₄ and ZnAl₂O₄, seven separations of O 1s from a metal's line, less the same in that metal's own oxide, were 92% (0.23 eV) off in r²SCAN, which misses that bar, though the sources themselves scatter by 0.1 to 0.3 eV. The shifts of metal–metal bonds in GaSe and InSe had the right sign and were 33% too small, but are too few for a test. No shift at a vacancy or a hydride was checked.", "series": "XPS shifts: added H atoms in amorphous In–Ga–Zn oxide (In:Ga:Zn = 1:4:1)", "cell": {"name": "cell 2, site 75", "atoms_with_no_defect": "In12 Ga48 Zn12 O102", "side_Å": 12.82, "film's_density_g/cm³": 5.53}, "charge": "−1", "hydrogen_is": "H on metal", "atoms_within_4_Å_of_the_defect_or_described_below,_by_their_numbers_in_this_cell,_xyz_in_Å": "H 174: 0.00 0.00 0.00; In 6: -1.66 -0.82 0.19; In 11: 1.47 -0.86 -1.02; O 125: -1.62 -0.12 -2.01; O 115: 2.74 0.42 0.02; O 97: 0.26 0.91 2.61; O 75: 1.50 -2.26 0.62; Zn 62: -0.78 2.48 -1.06; In 9: 1.90 1.56 1.49; O 113: -1.08 -1.85 2.01; O 83: 1.50 0.62 -2.54; O 163: 0.70 2.97 0.12; O 102: -1.12 -2.88 -0.41; Ga 38: -0.24 0.36 -3.15; O 99: 0.37 -1.72 -2.69; Ga 27: -0.06 -3.06 1.13; O 133: -2.71 0.30 1.93; O 152: -2.65 1.99 -0.53; O 146: -3.61 -0.84 -0.54; In 8: -1.31 -0.44 3.52; O 121: -0.63 2.33 -3.00; Ga 54: -0.82 -3.08 -2.18; O 150: -1.36 3.16 1.87; Ga 41: -3.03 2.14 1.33; Ga 22: -3.44 0.51 -1.88", "about_this_form": ["This form came from a search for H on metal, which usually isn't the lowest at this charge: in r²SCAN a hydroxyl beside a metal–metal bond is often lower."], "atoms": [{"line": "O 1s of atom 125", "is": "the most changed O within 4 Å", "neighbours_(and_how_many_O_each_metal_has)": "Ga at 1.85 Å (5 O), Ga at 1.93 Å (6 O), In at 2.31 Å (5 O)", "from_the_defect_Å": 2.59, "in_the_perfect_film": "Zn at 2.03 Å (5 O), In at 2.11 Å (5 O), Ga at 2.15 Å (5 O), In at 2.21 Å (6 O)", "moved_from_there_Å": 1.53, "initial-state_shift_in_r²SCAN_eV": -0.87, "of_which_the_change_from_the_perfect_film_eV": -1.1, "shift_with_the_hole_eV": {"r²SCAN": -1.05, "LAK": -1.07, "HSE06": -1.08}}, {"line": "In 3d of atom 6", "is": "the nearest metal to an H on metal", "neighbours": "O at 2.09, 2.17, 2.21, 2.31 and 2.32 Å; H at 1.86 Å; nearest metal Ga at 2.91 Å", "from_the_defect_Å": 1.86, "in_the_perfect_film": "O at 2.08, 2.09, 2.11, 2.21 and 2.22 Å; nearest metal Ga at 2.89 Å", "moved_from_there_Å": 0.13, "initial-state_shift_in_r²SCAN_eV": 0.11, "of_which_the_change_from_the_perfect_film_eV": -0.25, "shift_with_the_hole_eV": {"r²SCAN": -0.08, "LAK": -0.06, "HSE06": -0.07}}], "other_atoms_within_4_Å": {"columns": "the atom (and its neighbours), its distance from the defect in Å, its initial-state shift in r²SCAN, and the change in that from the perfect film, in eV", "rows": ["In 11 (5 O and 1 H, was 6 O) 1.99 -0.25 0.07", "O 115 (In2Ga) 2.77 -0.75 -0.09", "O 97 (In2Ga) 2.78 -1.00 -0.06", "O 75 (InGa2) 2.79 -0.28 -0.16", "Zn 62 (4 O, was 5 O) 2.81 0.41 0.33", "In 9 (5 O, was 6 O) 2.88 -0.37 0.05", "O 113 (In2Ga) 2.94 -0.71 -0.38", "O 83 (In2Ga) 3.02 -0.54 -0.01", "O 163 (InGa2Zn) 3.05 -0.20 0.06", "O 102 (InGa2) 3.12 -0.16 -0.20", "Ga 38 (5 O) 3.18 -0.31 -0.55", "O 99 (In2Ga2) 3.22 0.14 -0.21", "Ga 27 (4 O) 3.26 -0.47 -0.17", "O 133 (In2Ga2) 3.34 0.24 -0.33", "O 152 (Ga2Zn2) 3.36 0.28 -0.35", "O 146 (InGa2) 3.75 -0.19 -0.67", "In 8 (6 O) 3.79 -0.39 -0.10", "O 121 (Ga2Zn2) 3.86 0.17 -0.12", "Ga 54 (4 O) 3.86 0.02 -0.13", "O 150 (Ga4) 3.91 0.11 0.00", "Ga 41 (5 O) 3.94 0.11 -0.15", "Ga 22 (6 O, was 4 O) 3.95 -0.43 -0.64"]}, "initial-state_shifts_in_r²SCAN_of_the_cell's_102_O": {"mean_change_from_the_perfect_film_of_the_14_within_4_Å_eV": -0.26, "greatest_eV": {"here": 1.31, "at_the_same_sites_in_the_perfect_film": 1.29}, "number_over_+0.8_eV": {"here": 1, "at_the_same_sites_in_the_perfect_film": 1}}, "rough_addition_to_the_shifts_beside_the_defect_if_it_were_alone,_with_no_background_or_free_carriers,_as_a_point_charge_in_the_film's_calculated_static_permittivity_eV": -0.22, "mean_seconds_for_one_hole_on_16_vCPUs,_with_the_last_two_starting_from_r²SCAN's_orbitals": {"the start in PBEsol": 298, "r²SCAN": 470, "LAK": 474, "HSE06": 3179}, "run_times": ["r²SCAN ground state, with core levels and field gradients, in VASP, 2 runs (174 to 175 atoms): 726 to 864 s each on 16 vCPUs (AMD EPYC).", "single points with a core hole in r²SCAN, then LAK, then HSE06, in VASP, 2 runs (175 atoms): 3,995 to 4,851 s each on 16 vCPUs (AMD EPYC).", "LAK ground state, with core levels and field gradients, in VASP (175 atoms): 781 s on 16 vCPUs (Intel Xeon).", "HSE06 ground state, with core levels and field gradients, in VASP (175 atoms): 3,380 s on 16 vCPUs (AMD EPYC)."]}